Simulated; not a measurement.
{"formula": "Rb3MnCl6", "space_group": "P2_1/c", "property": "relaxed structure and formation energy", "method": {"name": "r²SCAN+U+rVV10 (U = 1.7 eV on Mn)", "program": "dft", "known_error": "On oxides and halides with a U in our tests, it missed measured formation enthalpies by 0.03 eV per atom and volumes by 2% on average. Its competing phases and elements may have used any of our builds. Put on one zero, their energies agreed within 0.13 meV per atom in nine of ten, but about one magnetic run in fifty ended in another state."}, "notes": ["A learned potential took the relaxation's first steps, and DFT finished it. No distortion of lower symmetry was looked for, except any that an order of spins or orbitals brings, so the crystal may be unstable against one.", "The hull is built from a list of measured and predicted phases of these elements, in the same method. Most of those were relaxed by a learned potential and then loosely by DFT, which in a few left the potential's cell as it was.", "The energies of the metals with a U, and of O₂, F₂ and Cl₂, each have a shift that is fitted to measured formation enthalpies.", "A label such as Rb1 counts that element's sites, in the structure's order.", "The formation energy is relative to bcc Rb, Mn's fitted energy and Cl₂'s fitted energy.", "Our list of phases has no other structure of this formula, so none was compared.", "In our tests on five chlorides and bromides, the gap in r²SCAN with a U was up to 1.5 eV too narrow.", "r²SCAN+U+rVV10 can choose the wrong magnetic order, or give one to a crystal that really has none."], "caution": "Some of these results are doubtful; see the notes after them.", "values": {"formation_energy_eV_per_atom": -1.864, "energy_above_hull_meV_per_atom": 43, "band_gap_eV": 0.63, "gap_is_direct": false, "least_direct_gap_eV": 0.69, "density_g_per_cm3": 2.87, "volume_Å3_per_atom": 30.3, "magnetic_order": "ferromagnetic", "kind_of_order_is_decided_in_this_method": false, "net_moment_μB_per_formula_unit": 4.0, "dimensions_of_bonding": 3, "is_polar": false, "nearest_neighbours_Å": {"Mn–Cl": 2.31, "Rb–Cl": 3.09}, "neighbours": {"Rb1": "6 Cl (2 at 3.09, 2 at 3.13 and 2 at 3.27 Å) [RbCl₆ octahedron, angles 85 to 95°]", "Rb2": "8 Cl at 3.26 to 3.68 Å [1 more Cl at 4.18 Å]", "Mn": "6 Cl (2 at 2.31, 2 at 2.35 and 2 at 2.58 Å) [MnCl₆ octahedron, uneven bonds]", "Cl1": "1 Mn at 2.31 Å and 3 Rb (1 at 3.13, 1 at 3.26 and 1 at 3.31 Å)", "Cl2": "1 Mn at 2.35 Å and 4 Rb (2 at 3.27, 1 at 3.48 and 1 at 3.64 Å)", "Cl3": "1 Mn at 2.58 Å and 4 Rb at 3.09 to 3.68 Å"}, "lowest_mixture_of_other_formulas": [{"formula": "Rb2MnCl6", "space_group": "Fm-3m", "share_of_atoms": 0.45, "formation_energy_eV_per_atom": -1.671, "structure_is_from": "the Materials Project"}, {"formula": "Rb2MnCl4", "space_group": "I4/mmm", "share_of_atoms": 0.35, "formation_energy_eV_per_atom": -2.027, "structure_is_from": "the Materials Project"}, {"formula": "RbCl", "space_group": "Pm-3m", "share_of_atoms": 0.2, "formation_energy_eV_per_atom": -2.226, "structure_is_from": "the Materials Project"}], "energy_above_that_mixture_meV_per_atom": 43}, "structure": {"cell": {"a": 7.193, "b": 8.042, "c": 12.76, "beta": 124.82}, "sites": [["Rb", "2a", 0, 0, 0], ["Rb", "4e", 0.2886, 0.0811, 0.7559], ["Mn", "2d", 0.5, 0, 0.5], ["Cl", "4e", 0.1949, 0.0327, 0.2901], ["Cl", "4e", 0.2668, 0.6519, 0.039], ["Cl", "4e", 0.3987, 0.2249, 0.06]], "relaxed_in": "r²SCAN+U+rVV10 (U = 1.7 eV on Mn)", "before_relaxation": {"source": "a calculated one from the Alexandria database", "space_group": "P2_1/c", "cell": {"a": 7.517, "b": 8.118, "c": 13.03, "beta": 124.78}, "sites": [["Rb", "2a", 0, 0, 0], ["Rb", "4e", 0.2838, 0.0739, 0.7567], ["Mn", "2d", 0.5, 0, 0.5], ["Cl", "4e", 0.2013, 0.0309, 0.2962], ["Cl", "4e", 0.2905, 0.6555, 0.0429], ["Cl", "4e", 0.3918, 0.2263, 0.0624]]}}, "notes_on_the_results": {"notes": ["The RbCl in the mixture lies 5 meV per atom below its usual form, which is in space group Fm-3m (COD 9009736).", "The magnetic order is undecided, since the lowest states are too close to rank with confidence. The spins lie 7.2 Å or more apart and hardly couple, so they would be paramagnetic at all but the lowest temperatures.", "Occupations of the d shells' natural orbitals, out of 1 for each spin, with U = 1.7 eV on Mn: Mn, majority 1.00 × 3, 0.99, 0.59 and minority 0.24, 0.15, 0.06, 0.05 × 2.", "The electrons with a U may settle in several states, and this is the lowest that a search found in this cell.", "The band gap is indirect, from the zone-boundary point k = (0.5, 0, −1) to Γ. Both edges of the gap belong to the majority spin. The least direct gap within one spin lies at a point near k = (0.24, 0.22, −0.25). Here k is in the reciprocal axes of the conventional cell."]}, "run_times": {"relaxation_and_ground_state": ["The learned potential PET-OMat, first guess at the structure, which DFT may not use (20 atoms): 7 s on 4 vCPUs (AMD EPYC).", "r²SCAN+U+rVV10 single point, 13 runs (spin-polarised): from 10 s (20 atoms, 18 k-points) to 81 s (40 atoms, 16 k-points, light settings) on 16 vCPUs, summing to 7.2 min.", "r²SCAN+U+rVV10 single point, 2 runs (20 atoms, 12 k-points, spin-polarised, light settings): 22 to 28 s each on 4 vCPUs (Intel Xeon).", "r²SCAN+U+rVV10 search for the lowest filling of the orbitals, 2 runs (20 atoms, 4 k-points, spin-polarised, light settings): 61 s to 1.8 min each on 4 vCPUs (Intel Xeon).", "r²SCAN+U+rVV10 relaxation (20 atoms, 36 k-points, spin-polarised, 6 steps): 61 s on 16 vCPUs (Intel Xeon).", "r²SCAN+U+rVV10 single point with band energies, 2 runs (20 atoms, 72 k-points, spin-polarised): 87 s (bands at 66 k-points) and 97 s (bands at 97 k-points) on 16 vCPUs (Intel Xeon).", "Together these used 3.2 vCPU-hours."]}}